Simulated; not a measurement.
{"formula": "Na2WCl6", "space_group": "P2_1/c", "property": "magnetic ordering temperature, exchange couplings and magnons", "method": {"name": "r²SCAN+U+rVV10 (U = 3 eV on W) fit to collinear orders' energies, with a classical Monte Carlo", "program": "The DFT code and UppASD 6.0.2", "known_error": "On oxides and fluorides with a U it was mostly too low, and came within a quarter of the measured ordering temperature for 7 of 9 in our first test but only 1 of 11 in a second, where it gave 0.1 to 2 times the measured one, and it was far too high for a ferromagnetic iodide."}, "notes": ["These values belong to the calculated collinear order, which may well not be the real one, and another order would have others.", "The couplings are from the energies of collinear orders, with the relaxed crystal held. 13 runs were made, in cells of up to 36 atoms. The k-meshes have 12 to 24 points.", "The Curie–Weiss temperature is much rougher than an ordering temperature, and can have the wrong sign where couplings compete.", "A coupling's neighbours are the number of such pairs that an atom of its first site has, on average.", "With the same couplings, quantum spins S would have mean-field and Curie–Weiss temperatures (S + 1)/S times as large as these classical ones.", "With a U the couplings and magnons may still be too strong. Classical spins order too low, which can hide that in the temperature.", "The values leave out spin–orbit coupling.", "The remaining notes are on the crystal's structure and ground state.", "The magnetic orders were compared without spin–orbit coupling, which is strong on W, and can change which is lowest.", "r²SCAN+U+rVV10 can choose the wrong magnetic order, or give one to a crystal that really has none."], "caution": "Some of these results are doubtful; see the notes after them.", "structure": {"cell": {"a": 6.541, "b": 6.872, "c": 10.983, "beta": 121.02}, "sites": [["Na", "4e", 0.3221, 0.1047, 0.7768], ["W", "2a", 0, 0, 0], ["Cl", "4e", 0.0938, 0.0341, 0.239], ["Cl", "4e", 0.2239, 0.7059, 0.0614], ["Cl", "4e", 0.3585, 0.1859, 0.0598]], "relaxed_in": "r²SCAN+U+rVV10 (U = 3 eV on W)", "starting_structure": "a calculated one from the Alexandria database"}, "values": {"neel_temperature_K": null, "mean_field_temperature_K": null, "curie_weiss_temperature_K": -4.1, "model_keeps_the_order": null, "magnon_bandwidth_meV": null, "mean_spins_with_what_they_induce_μB": {"W": 2.0}, "chief_couplings": [{"pair": "W–W", "distance_Å": 6.48, "neighbours": 4, "spins": "half opposed", "J_meV": 0.04}, {"pair": "W–W", "distance_Å": 6.54, "neighbours": 2, "spins": "opposed", "J_meV": -0.38}, {"pair": "W–W", "distance_Å": 6.87, "neighbours": 2, "spins": "opposed", "J_meV": -0.18}, {"pair": "W–W", "distance_Å": 6.91, "neighbours": 4, "spins": "half opposed", "J_meV": -0.03}]}, "ground_state": {"method": "r²SCAN+U+rVV10", "program": "dft", "energy_above_hull_meV_per_atom": 0, "magnetic_order": "antiferromagnetic"}, "notes_on_the_results": {"notes": ["They are fitted to E = −Σ J e·e over pairs of unit vectors, so a positive J favours parallel spins. There are 4 couplings, out to 6.9 Å, which take in those of longer bonds. The fit misses the energies by 0.01 meV per spin, where those energies span 1.1 meV per spin.", "All of one atom's couplings add up to: W +1.12 meV. In such a sum each counts as positive where it favours this order. In the model, parallel spins lie 1.1 meV per spin above this order, with the structure held.", "Cooled in UppASD, the model ends in a spiral or canted state, 0.01 meV per spin below this order. That gain is 1.8% of the cooled state's energy. In that state the W–W pairs at 6.48 Å that are opposed in this order have a mean cosine of −0.05, and the W–W pairs at 6.48 Å that are parallel in this order have a mean cosine of +0.29. The gain is under twice what the fit misses its own energies by, so it doesn't show which state is really lower.", "In a classical Monte Carlo (UppASD) the cooled state orders at 2.1 K, against 4.3 K in mean field. Since that state isn't the collinear order that was calculated, neither of its temperatures is given as a value.", "The remaining notes are on the crystal's structure and ground state.", "The gap in r²SCAN+U+rVV10 may be too narrow, but a U on Mo or W can also open a gap in a crystal that is really a metal."]}, "run_times": {"this_property": ["r²SCAN+U+rVV10 single point, 13 runs (spin-polarised): from 9 s (36 atoms, 12 k-points) to 39 s (36 atoms, 18 k-points) on 16 vCPUs, summing to 4.4 min.", "UppASD, classical Heisenberg Monte Carlo temperature scan with the model's ground state and spin waves (4 spins and 24 couplings per cell, supercells of some thousands of spins): 4.3 min on 16 vCPUs (AMD EPYC).", "Together these used 2.3 vCPU-hours."]}}